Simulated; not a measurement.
{"formula": "C9H10N4S2", "space_group": "P-1", "property": "spin–orbit splittings at the band edges", "method": {"name": "r²SCAN with spin–orbit coupling", "program": "dft", "known_error": "In our tests on 11 semiconductors with no atom heavier than tellurium, r²SCAN's split-off energies were typically 5% under the measured ones (in Carrier and Wei, arXiv:cond-mat/0403409), while its gaps are usually too narrow, and its spin splittings have had only one test against measurement (Sakano et al., arXiv:1205.3005)."}, "notes": ["The bands, and so the gap, were made self-consistent with spin–orbit coupling, with no atom moved.", "The crystal has an inversion, which with time reversal keeps every level twofold, so no band's spins are split.", "Coordinates of k are in the reciprocal axes of the conventional cell.", "The remaining notes are on the crystal's structure and ground state.", "In a crystal of molecules, the gap in r²SCAN+rVV10 was typically 35 to 45% narrower than by G₀W₀ in our tests."], "values": {"r²SCAN_gap_without_the_coupling_eV": 3.39, "r²SCAN_gap_with_the_coupling_eV": 3.39, "valence_top_at": "zone-boundary point k = (0, 0.5, 0.5)", "conduction_bottom_at": "near k = (0.15, 0.42, −0.31)", "valence_spin_splitting_meV": 0, "valence_spin_splitting_coefficient_α_eV_Å": 0, "conduction_spin_splitting_meV": 0, "conduction_spin_splitting_coefficient_α_eV_Å": 0}, "structure": {"cell": {"a": 6.81, "b": 9.19, "c": 9.471, "alpha": 68.49, "beta": 72.32, "gamma": 73.67}, "sites": [["C", "2i", 0.0264, 0.176, 0.4811], ["C", "2i", 0.0875, 0.7186, 0.4414], ["C", "2i", 0.1881, 0.3624, 0.0768], ["C", "2i", 0.205, 0.0777, 0.0789], ["C", "2i", 0.2578, 0.2393, 0.0133], ["C", "2i", 0.2644, 0.1551, 0.607], ["C", "2i", 0.2729, 0.6456, 0.9447], ["C", "2i", 0.3871, 0.7151, 0.8038], ["C", "2i", 0.3945, 0.4344, 0.8433], ["H", "2i", 0.0308, 0.856, 0.5962], ["H", "2i", 0.0883, 0.3717, 0.1871], ["H", "2i", 0.0948, 0.063, 0.1918], ["H", "2i", 0.1328, 0.0578, 0.0004], ["H", "2i", 0.1859, 0.6993, 0.035], ["H", "2i", 0.2437, 0.6504, 0.4458], ["H", "2i", 0.3441, -0.0162, 0.0932], ["H", "2i", 0.4147, 0.8356, 0.7585], ["H", "2i", 0.4626, 0.1632, 0.7251], ["H", "2i", 0.4306, 0.958, 0.4016], ["N", "2i", 0.2241, 0.1044, 0.5072], ["N", "2i", 0.2768, 0.4875, 0.9667], ["N", "2i", 0.3879, 0.2851, 0.8668], ["N", "2i", 0.4437, 0.1064, 0.6566], ["S", "2i", 0.0573, 0.2968, 0.6726], ["S", "2i", 0.5057, 0.5845, 0.6939]], "relaxed_in": "r²SCAN+rVV10", "starting_structure": "a measured one from the Crystallography Open Database"}, "ground_state": {"method": "r²SCAN+rVV10", "program": "dft", "energy_above_hull_meV_per_atom": 216, "magnetic_order": "none"}, "notes_on_the_results": {"notes": ["Without the coupling, neither edge is a threefold level that lies clear of the other bands, so no split-off energy is given."]}, "run_times": {"this_property": ["r²SCAN single point, 2 runs (50 atoms): 9 s (24 k-points) and 13 s (80 k-points) on 16 vCPUs (AMD EPYC).", "r²SCAN single point with band energies, 3 runs (50 atoms, 24 k-points): from 12 s (bands at 30 k-points) to 25 s (bands at 93 k-points) on 16 vCPUs (AMD EPYC), summing to 52 s.", "r²SCAN+SOC single point with band energies (50 atoms, 24 k-points, with a search for the band edges over many further k-points): 22 s on 16 vCPUs (AMD EPYC).", "Together these used 26 vCPU-minutes."]}}